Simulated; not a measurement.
{"title": "Selective deposition: Hf(NMe₂)₄ [tetrakis(dimethylamido)hafnium] on a layer of the inhibitor hexyne [3-hexyne] on amorphous TiO₂ with 4.1 OH per nm²", "layer": {"each_molecule_binds_by": "hexyne + H* → C₆H₁₁*", "molecules_in_the_full_cell": 4, "molecules_per_nm2": 2.7, "note": "The layer is taken as given here, whether or not it would form and last at a process's temperature."}, "notation": "A star marks what is bound to the surface, and an inhibitor's group is written as its formula in square brackets.", "series": [{"series": "Selective deposition: Hf(NMe₂)₄ [tetrakis(dimethylamido)hafnium] on a layer of hexyne [3-hexyne] on each surface", "what_changes": "the surface"}, {"series": "Selective deposition: each precursor on a layer of hexyne [3-hexyne] on amorphous TiO₂ with 4.1 OH per nm²", "what_changes": "the precursor"}, {"series": "Selective deposition: Hf(NMe₂)₄ [tetrakis(dimethylamido)hafnium] on a layer of each inhibitor on amorphous TiO₂ with 4.1 OH per nm²", "what_changes": "the inhibitor"}], "method": {"slab": "The slab is a free film of fixed area, which a learned potential quenched from the melt and r²SCAN+rVV10 relaxed. Its lower part is held, and its back is bare. r²SCAN+rVV10 chose the places of three split water molecules on top, and found none of the potential's annealed forms lower. Learned potentials proposed the layer's packing. For this record DFT relaxed all but the 47 held atoms of the slab's 181 (Ti₃₆C₂₄H₄₆O₇₅), in a periodic cell of 13.00 by 13.00 Å at 120° (1.46 nm²) that is 32.5 Å high. Those atoms and that height are the full layer's.", "dft": "Plane-wave PAW DFT in our DFT code, with a cutoff of 540 eV (around which the plane waves fade out), the Γ point alone, Gaussian smearing of 0.01 eV and a dipole correction. Each gas is one molecule in a box, at the same cutoff. Structures were converged on r²SCAN+rVV10's own forces, to 0.05 eV/Å, or at worst 0.1, unless a doubt says otherwise, by our optimiser, in which a learned potential only chooses the next point. Each energy is then a single point with a search for lower electronic states, magnetic ones included. The values in HSE06-D3(BJ), optB88-vdW and rev-vdW-DF2 are such single points on r²SCAN+rVV10's structures, and not those methods' own minima or saddles. VASP 6.6.1 repeated r²SCAN+rVV10's single points, with its own PAW datasets and a cutoff of 600 eV.", "search": "The structures were proposed by the potential PET-MAD (PET-MAD-S 1.6, learned from r²SCAN without spin), with D3(BJ) added. For binding, the whole precursor was dropped on the layer from up to 26 starts, and the lowest were briefly annealed with the layer. A reaction's own start counts as bound too, unless the potential's way in to it has a hump that would hinder it. A lower start behind such a hump is noted, or listed as a reaction if it binds by over 1.8 eV. Each search's energies count from the lowest, in DFT, of a few forms of the layer alone, among them any lower one that it had itself made. These reactions were searched, unless a note says otherwise: the sort that is fastest on the clean face and up to two others, at the roomiest places that the layer leaves, and the likeliest of a few sorts of attack on the inhibitor. For each, the precursor was lowered into the layer from up to 26 starts, held with its bonds half made, and annealed. The lowest structures were climbed to saddles, or scanned along those bonds. Where the top was low, the precursor was also drawn back out by stages, to look for a higher point on its way in. DFT then converged the best path's top and its products, but didn't follow the path between them. A saddle has a negative curvature in DFT along the reacting bonds, and may have soft unstable motions besides. Where none was reached, the top is a structure that springs held, without the springs' energy, which can lie above or below the true saddle. Where the way in has a top too, the values are for the one whose free energy at 500 K is estimated to be higher, and each rate takes whichever is higher by its own method and temperature. A second learned potential also annealed some of the best structures, and its structure is used where DFT found that clearly lower. A lower pose or path, or another reaction altogether, may exist.", "states": "All of these are r²SCAN+rVV10's, unless a key names another method. An atom's number is its place in the cell, and a bonded neighbour is any atom within about 1.3 times the sum of the covalent radii, which at a saddle can be a mere contact. Energies count from the surface before the step, with any arriving gas far away. A slab's gap and edges are those of the whole thin slab at its k-points, surface states and underside included, so they aren't the material's own. The dipole is the whole cell's, and is positive where its positive end is on top. The room above a site is the mean distance to the inhibitors' nearest heavy atom from points 1.5, 3 and 4.5 Å above it, each counted up to 6 Å. Positions are those of the precursor and the atoms that hold it, with the vacuum along +z.", "rates": "Rates are by transition-state theory, from each named method's energies on r²SCAN+rVV10's structures, with a value for each temperature. The spread is the range of the methods' logarithms. rev-vdW-DF2 and optB88-vdW are close kin, so their agreement shows little. Gases are ideal, with their translation, rigid rotation, symmetry number and spin. Calculated vibrations are r²SCAN+rVV10's harmonic ones, of the whole molecule and of the surface's light atoms that it engages. A small imaginary one counts as real, and any under 50 cm⁻¹ is raised to that. Estimated vibrations come from a rule of ours, which turns a gas's rigid motions into soft vibrations and is fitted to calculated ones, so their prefactors are only typical ones. On 919 calculated states, most of them outside that fit, it misses the free energy's thermal part by 12% on average (about 13-fold in a rate at 280 °C), and by far more with bulky ligands, so it's shifted to match a like calculated state where there is one. For a bulky precursor that is bonded or reacting on an insulator's layer, that shift instead comes from fits of ours to how tightly its structure is held, made on about 4,000 calculated states. With each face left out in turn, they miss those states' thermal part by 5% on average (about threefold in a rate at 250 °C). They're less sure in the most crowded states, and at a top that is no saddle. Every site is taken to cover 0.2 nm², to match the calculated one, to ignore its neighbours and to trap each molecule that strikes it while it's empty. Desorption follows from that by detailed balance. “At once” marks a constant over kT/h, about 10¹³ s⁻¹, where this theory fails and no spread is given. A reaction's rate is how fast an unreacted site is converted for good, if that were its only reaction. A product can fall back until its by-product leaves, or until a further step uses it up, which is assumed to take a second. Only the time that a site spends unreacted is counted, so a rate can exceed that step's. The rate includes the wait for a molecule, so it can't exceed the collisions, and methods that all reach that limit may still differ on the barrier. Tunnelling, other conformers and a weakly bound molecule's free gliding are left out, so the spread isn't the whole error. These are single steps on an ideal face, and not rates of growth. An unbonded top on the way in has a loose molecule's estimate, plus 0.14 eV at 500 K, which is the mean excess of six such tops' own vibrations on oxides."}, "known_errors": ["This method's transition states missed our check against measurements: r²SCAN+rVV10 put 18 of 19, mostly of small molecules on silicon and metals, lower against the gas than experiments do, and was off by 0.38 eV on average (76% of their mean size, or 3.7 decades in a rate at 250 °C), and rev-vdW-DF2 by 0.30 eV (59%). A second check judged r²SCAN+rVV10's mean errors by pass marks that we fixed beforehand. Its measurements are mostly of small molecules, and its desorptions mostly of weakly bound ones, near 200 K. The 55 free-energy barriers to desorption from metals were 22% off, mostly too high, which passes, but is no better than guessing one value for all (rev-vdW-DF2 was 30% off, mostly too low, and misses). Without Au and Ag r²SCAN+rVV10's error is 32%, which would miss. The 31 on bare oxides and graphite were 18% off, which passes (rev-vdW-DF2 was 29% off, and misses). The 20 prefactors of desorption were 1.5 decades off, mostly too high, which only just passes, but is no better than guessing one value for all. The 16 free-energy barriers to a first reaction on metals were 26% off, mostly too low, which misses (rev-vdW-DF2 was 26% off, mostly too low, and misses). The 14 free-energy barriers to a layer's decomposition on metals were 51% off, mostly too high, which misses, and is no better than guessing one value for all (rev-vdW-DF2 was 50% off, and misses). The worst was four times too high, in a perfect layer that left its fragments no free site, and 3 more layers gave no value. The 10 chances that a precursor reacts at a collision were 4.2 decades off, too high in 8, which misses, and is no better than guessing one value for all (rev-vdW-DF2 was 4.0 decades off, too high in 8, and misses). About half of those references are our estimates from the dose that saturates a face, whereas the calculation is for its best site. The 12 chances that H₂ or CH₄ reacts at a collision with a metal were 1.6 decades off, too high in 12, which passes (rev-vdW-DF2 was 1.0 decades off, too high in 10, and passes). The 43 full layers' densities were 27% off, which misses. On metals the outcome was right for 42 of 43 molecules that react on heating, and 18 of 27 that leave whole, which misses. Another 5 of its slowest cases hadn't ended. No rate was checked for a precursor of Mo, Ru or Hf, on a native oxide, or for any precursor on a layer.", "The layer is one packing in a small periodic cell, on an ideal slab, and a missing molecule repeats in every cell. A real layer has a range of gaps, and boundaries and dirt, and can spread aside to make room. A co-reactant can also change it, as by hydrolysing a silane's remaining ligands. So these numbers don't say whether a real film grows. No barrier in a layer has been checked against a measurement.", "Forty cases on layers were searched again, from another seed and with twice the effort. In r²SCAN+rVV10, 76 bound states moved by 0.06 eV on average (5% of the binding), and three were lower by 0.2 to 0.9 eV. 126 reactions' tops moved by 0.15 eV (13% of their mean distance from the gas's level): 12 were lower by 0.2 to 1.3 eV, and 14 higher by 0.2 to 1.0. So the fastest rate at 250 °C moved over a hundredfold on 17 of 75 faces. Both searches share their potentials and their rules for sites, and can miss the same path.", "Outside the rates, energies are electronic ones, extrapolated to no smearing, with no zero-point, thermal or entropy terms and no spin–orbit coupling. They hold for this slab and coverage, and the slab's size wasn't varied for this case.", "These are calculated steps on ideal slabs, and no forecast of whether or where a film grows, even where the methods agree. A rule that we built on such steps called 22 of 50 published cases of selective deposition rightly (44%), where always saying “no selectivity” gets 25."], "on_the_full_layer": {"the_layer_alone": {"room_above_the_roomiest_site_Å": 3.0, "gap_eV": {"r²SCAN+rVV10": 1.36, "HSE06-D3(BJ)": 2.24}, "band_edges_from_the_vacuum_eV": {"r²SCAN+rVV10": {"highest_filled": -5.01, "lowest_empty": -3.65}, "HSE06-D3(BJ)": {"highest_filled": -5.49, "lowest_empty": -3.25}}, "dipole_e_Å": 1.08}, "binding": {"value": {"quantity": "adsorption energy of the whole precursor, which is negative where it binds", "eV": {"r²SCAN+rVV10": -0.68, "HSE06-D3(BJ)": -0.68, "optB88-vdW": -0.94, "rev-vdW-DF2": -0.53, "r²SCAN+rVV10 in VASP": -0.69}, "agreement": "The slab's 4 methods with dispersion agree on the sign, and span 0.41 eV, or 60% of r²SCAN+rVV10's value."}, "held_by": "no bond or hydrogen bond, going by distances", "shortest_distances_Å": {"its H to the face's Ti": 3.03}, "height_of_its_Hf_above_the_undisturbed_layer's_highest_heavy_atom_Å": 1.1, "bader_charge_of_the_bound_molecule_e": 0.03}, "reactions": [{"sort": "exchange of its NMe₂ with the face's O–H", "equation": "O–H* + Hf(NMe₂)₄ → O–Hf(NMe₂)₃* + HNMe₂", "outcome": "DFT converged a saddle. On the way in between the inhibitors, the potential found no hump that lay above both its own top of the reaction and a level 1.1 eV under the gas.", "doubts": ["Some of these results are doubtful; see the notes after them."], "values": [{"quantity": "energy of the saddle, from the layer and the gas apart", "eV": {"r²SCAN+rVV10": 0.13, "HSE06-D3(BJ)": 0.37, "optB88-vdW": 0.04, "rev-vdW-DF2": 0.56, "r²SCAN+rVV10 in VASP": 0.1}, "agreement": "The slab's 4 methods with dispersion agree on the sign, and span 0.52 eV, or 400% of r²SCAN+rVV10's value."}, {"quantity": "barrier, from the bound precursor to the saddle", "eV": {"r²SCAN+rVV10": 0.8, "HSE06-D3(BJ)": 1.05, "optB88-vdW": 0.98, "rev-vdW-DF2": 1.08, "r²SCAN+rVV10 in VASP": 0.78}, "agreement": "The slab's 4 methods with dispersion span 0.28 eV, or 35% of r²SCAN+rVV10's value."}, {"quantity": "that top less the same reaction's on the clean face, each from its own reactants apart, in its own cell and at its own best site, which needn't be the same one", "eV": {"r²SCAN+rVV10": 2.32, "HSE06-D3(BJ)": 2.69, "optB88-vdW": 2.21, "rev-vdW-DF2": 2.32}, "agreement": "The slab's 4 methods with dispersion agree on the sign, and span 0.48 eV, or 21% of r²SCAN+rVV10's value."}, {"quantity": "reaction energy with its last product in the gas, from the layer and the gas apart", "eV": {"r²SCAN+rVV10": -0.49, "HSE06-D3(BJ)": -0.35, "optB88-vdW": -0.61, "rev-vdW-DF2": -0.22, "r²SCAN+rVV10 in VASP": -0.51}, "agreement": "The slab's 4 methods with dispersion agree on the sign, and span 0.39 eV, or 80% of r²SCAN+rVV10's value."}], "states": [{"state": "the reaction's top", "energy_eV": 0.13, "lengths_Å": {"H113–N193": 1.45, "Hf182–O89": 3.28, "O50–H113": 1.16, "Hf182–N193": 2.68}, "height_of_its_Hf_above_the_undisturbed_layer's_highest_heavy_atom_Å": -1.4, "other_changes_among_the_surface's_own_bonds": "O11–Ti79 parted", "bonded_neighbours_Å": {"O50": "H113 1.16, Ti55 1.85, Ti100 2.10", "O89": "Ti28 1.78, Ti100 1.89", "H113": "O50 1.16, Ti100 2.01", "Hf182": "N211 2.03, N184 2.03, N202 2.04, N193 2.68, O112 2.20", "N193": "C194 1.47, C192 1.47, Ti100 2.22, Hf182 2.68"}, "bader_charges_e": {"O50": -1.19, "O89": -1.13, "H113": 0.55, "Hf182": 2.44, "N193": -1.24}, "gap_eV": {"r²SCAN+rVV10": 1.3, "HSE06-D3(BJ)": 2.24}, "dipole_e_Å": 1.31}, {"state": "the surface without what leaves", "energy_eV": -0.49, "lengths_Å": {"Hf182–O89": 2.34}, "height_of_its_Hf_above_the_undisturbed_layer's_highest_heavy_atom_Å": -1.7, "other_changes_among_the_surface's_own_bonds": "O11–Ti79 parted", "bonded_neighbours_Å": {"O50": "Ti55 1.78, Ti100 1.90", "O89": "Ti28 1.86, Ti100 1.99, Hf182 2.34", "Hf182": "N202 2.01, N211 2.04, N184 2.06, O112 2.17, O89 2.34"}, "bader_charges_e": {"O50": -1.11, "O89": -1.25, "Hf182": 2.46}, "gap_eV": {"r²SCAN+rVV10": 1.07, "HSE06-D3(BJ)": 2.01}, "dipole_e_Å": 1.19}], "positions_Å": {"the reaction's top": "Ti28 2.88 10.11 15.79; O50 0.84 7.14 14.12; Ti55 1.51 7.29 12.41; O89 1.44 9.11 16.13; Ti100 -0.17 8.30 15.55; O112 -0.96 8.78 17.34; H113 0.90 6.64 15.16; Hf182 0.26 7.84 18.90; C183 3.16 8.93 19.15; N184 1.87 8.72 19.77; C185 1.94 9.15 21.16; H186 3.42 9.99 19.12; H187 3.96 8.43 19.72; H188 3.18 8.53 18.14; H189 2.27 10.20 21.23; H190 2.68 8.56 21.72; H191 0.97 9.06 21.65; C192 -0.09 5.32 16.77; N193 0.71 6.55 16.59; C194 2.11 6.28 16.91; H195 0.32 4.75 17.59; H196 -1.13 5.55 16.97; H197 -0.05 4.71 15.86; H198 2.69 7.16 16.66; H199 2.49 5.42 16.34; H200 2.25 6.03 17.97; C201 1.26 5.68 20.86; N202 0.28 6.03 19.85; C203 -0.81 5.08 19.87; H204 2.16 6.29 20.76; H205 1.55 4.63 20.77; H206 0.87 5.83 21.88; H207 -1.60 5.35 19.17; H208 -0.46 4.07 19.59; H209 -1.25 4.99 20.87; C210 -1.69 8.05 21.39; N211 -0.98 8.64 20.29; C212 -1.32 10.03 20.15; H213 -1.36 7.03 21.57; H214 -1.53 8.62 22.32; H215 -2.78 8.03 21.22; H216 -0.86 10.46 19.25; H217 -2.41 10.19 20.06; H218 -0.97 10.62 21.01"}, "notes_on_the_results": {"doubts": ["Its saddle wasn't followed down to the reactants and the products.", "In the learned potential its products didn't keep the equation's bonds while they lay together on the surface, so only their energy apart is given."]}}, {"sort": "an attack across the C–O bond that anchors the inhibitor", "equation": "O–[C₆H₁₁]* + Hf(NMe₂)₄ → O–Hf(NMe₂)₃* + [C₆H₁₁]NMe₂", "outcome": "DFT converged a saddle, which in the learned potential leads from the whole precursor to the products. On the way in between the inhibitors, the potential found no hump that lay above both its own top of the reaction and a level 1.1 eV under the gas.", "values": [{"quantity": "energy of the saddle, from the layer and the gas apart", "eV": {"r²SCAN+rVV10": 0.09, "HSE06-D3(BJ)": 0.29, "optB88-vdW": -0.09, "rev-vdW-DF2": 0.41, "r²SCAN+rVV10 in VASP": 0.05}, "agreement": "The slab's 4 methods with dispersion disagree on the sign, and span 0.50 eV, about a value near zero."}, {"quantity": "barrier, from the bound precursor to the saddle", "eV": {"r²SCAN+rVV10": 0.76, "HSE06-D3(BJ)": 0.97, "optB88-vdW": 0.85, "rev-vdW-DF2": 0.94, "r²SCAN+rVV10 in VASP": 0.74}, "agreement": "The slab's 4 methods with dispersion span 0.21 eV, or 28% of r²SCAN+rVV10's value."}, {"quantity": "reaction energy with all the products on the surface, from the layer and the gas apart", "eV": {"r²SCAN+rVV10": -1.66, "HSE06-D3(BJ)": -1.66, "optB88-vdW": -1.89, "rev-vdW-DF2": -1.34, "r²SCAN+rVV10 in VASP": -1.69}, "agreement": "The slab's 4 methods with dispersion agree on the sign, and span 0.55 eV, or 33% of r²SCAN+rVV10's value."}, {"quantity": "reaction energy with its last product in the gas, from the layer and the gas apart", "eV": {"r²SCAN+rVV10": -1.26, "HSE06-D3(BJ)": -1.28, "optB88-vdW": -1.19, "rev-vdW-DF2": -1.09, "r²SCAN+rVV10 in VASP": -1.27}, "agreement": "The slab's 4 methods with dispersion agree on the sign, and span 0.19 eV, or 15% of r²SCAN+rVV10's value."}], "states": [{"state": "the reaction's top", "energy_eV": 0.09, "lengths_Å": {"C135–N184": 1.48, "Hf182–O109": 2.07, "C135–O109": 1.84, "Hf182–N184": 2.66}, "height_of_its_Hf_above_the_undisturbed_layer's_highest_heavy_atom_Å": -0.8, "other_changes_among_the_surface's_own_bonds": "Ti67–C134 formed", "bonded_neighbours_Å": {"O109": "Ti67 1.94, Hf182 2.07", "C135": "C134 1.43, C136 1.52, N184 1.48", "Hf182": "N211 2.01, N202 2.03, N193 2.06, N184 2.66, O109 2.07", "N184": "C185 1.46, C183 1.48, C135 1.48, Hf182 2.66"}, "bader_charges_e": {"O109": -1.15, "C135": 0.4, "Hf182": 2.46, "N184": -1.06}, "gap_eV": {"r²SCAN+rVV10": 1.15, "HSE06-D3(BJ)": 2.06}, "dipole_e_Å": 1.4}, {"state": "the products on the surface", "energy_eV": -1.66, "lengths_Å": {"C135–N184": 1.45, "Hf182–O109": 2.05, "C135–O109": 3.03, "Hf182–N184": 2.77}, "height_of_its_Hf_above_the_undisturbed_layer's_highest_heavy_atom_Å": -0.9, "other_changes_among_the_surface's_own_bonds": "Ti49–C169 parted", "bonded_neighbours_Å": {"O109": "Ti67 1.77, Hf182 2.05", "C135": "C134 1.34, C136 1.51, N184 1.45", "Hf182": "N211 2.03, N202 2.04, N193 2.07, N184 2.77, O109 2.05", "N184": "C135 1.45, C185 1.46, C183 1.48, Hf182 2.77"}, "bader_charges_e": {"O109": -1.21, "C135": 0.26, "Hf182": 2.48, "N184": -1.09}, "gap_eV": {"r²SCAN+rVV10": 0.89, "HSE06-D3(BJ)": 1.8}, "dipole_e_Å": 1.27}, {"state": "the surface without what leaves", "energy_eV": -1.26, "lengths_Å": {"Hf182–O109": 2.0}, "height_of_its_Hf_above_the_undisturbed_layer's_highest_heavy_atom_Å": -1.5, "other_changes_among_the_surface's_own_bonds": "Ti49–C169 parted", "bonded_neighbours_Å": {"O109": "Ti67 1.77, Hf182 2.00", "Hf182": "O109 2.00, N211 2.01, N193 2.03, N202 2.04"}, "bader_charges_e": {"O109": -1.2, "Hf182": 2.45}, "gap_eV": {"r²SCAN+rVV10": 0.95, "HSE06-D3(BJ)": 1.91}, "dipole_e_Å": 1.04}]}], "not_searched": ["The clean face's reaction Hf(NMe₂)₄ → Hf(NMe₂)₃* + NMe₂* wasn't searched here."], "rates": {"celsius": [150, 250, 350], "gas_pressure_Pa": 10, "log10_collisions_with_a_site_per_second": [4.1, 4.1, 4.0], "the_whole_molecule": {"vibrations": "estimated", "entropy_of_adsorption_J_per_mol_K_at_250_C_and_1_bar": -215, "desorption": {"log10_rate_constant_per_second": {"r²SCAN+rVV10": [12.4, "at once", "at once"], "rev-vdW-DF2": ["at once", "at once", "at once"], "optB88-vdW": [9.2, 11.1, 12.4], "HSE06-D3(BJ)": [12.3, "at once", "at once"]}}, "log10_share_of_sites_taken_if_it_did_not_react": {"r²SCAN+rVV10": [-8.2, -9.6, -10.5], "rev-vdW-DF2": [-10.0, -11.0, -11.7], "optB88-vdW": [-5.1, -7.0, -8.3], "HSE06-D3(BJ)": [-8.2, -9.5, -10.4], "spread": [4.9, 4.0, 3.4]}}, "reactions": [{"equation": "O–H* + Hf(NMe₂)₄ → O–Hf(NMe₂)₃* + HNMe₂", "vibrations": "calculated and estimated", "over_its_transition_state_from_the_bound_molecule": {"log10_prefactor_per_second_at_250_C": 8.7, "arrhenius_activation_energy_eV_at_250_C": {"r²SCAN+rVV10": 0.77, "rev-vdW-DF2": 1.05, "optB88-vdW": 0.94, "HSE06-D3(BJ)": 1.01}, "log10_rate_constant_per_second": {"r²SCAN+rVV10": [-0.5, 1.3, 2.5], "rev-vdW-DF2": [-3.8, -1.4, 0.2], "optB88-vdW": [-2.6, -0.4, 1.0], "HSE06-D3(BJ)": [-3.4, -1.1, 0.5], "spread": [3.3, 2.7, 2.3]}}, "log10_chance_that_a_colliding_molecule_reacts_before_it_leaves": {"r²SCAN+rVV10": [-12.8, -12.4, -12.1], "rev-vdW-DF2": [-17.9, -16.5, -15.5], "optB88-vdW": [-11.8, -11.5, -11.4], "HSE06-D3(BJ)": [-15.7, -14.7, -14.0], "spread": [6.1, 5.0, 4.1]}, "log10_rate_per_site_per_second_if_it_were_the_only_reaction": {"r²SCAN+rVV10": [-8.7, -8.3, -8.0], "rev-vdW-DF2": [-13.8, -12.4, -11.5], "optB88-vdW": [-7.7, -7.5, -7.3], "HSE06-D3(BJ)": [-11.5, -10.6, -9.9], "spread": [6.1, 4.9, 4.2]}}, {"equation": "O–[C₆H₁₁]* + Hf(NMe₂)₄ → O–Hf(NMe₂)₃* + [C₆H₁₁]NMe₂, where the inhibitor's group is in square brackets", "vibrations": "calculated and estimated", "over_its_transition_state_from_the_bound_molecule": {"log10_prefactor_per_second_at_250_C": 8.8, "log10_rate_constant_per_second": {"r²SCAN+rVV10": [-0.7, 1.1, 2.3], "rev-vdW-DF2": [-2.8, -0.6, 0.9], "optB88-vdW": [-1.7, 0.3, 1.6], "HSE06-D3(BJ)": [-3.2, -0.9, 0.7], "spread": [2.5, 2.0, 1.6]}}, "log10_rate_per_site_per_second_if_it_were_the_only_reaction": {"r²SCAN+rVV10": [-9.0, -8.5, -8.1], "rev-vdW-DF2": [-12.8, -11.6, -10.8], "optB88-vdW": [-6.8, -6.8, -6.7], "HSE06-D3(BJ)": [-11.4, -10.4, -9.8], "spread": [6.0, 4.8, 4.1]}}]}}, "on_the_layer_with_one_molecule_missing": {"the_layer_alone": {"room_above_the_roomiest_site_Å": 4.0, "gap_eV": {"r²SCAN+rVV10": 1.26, "HSE06-D3(BJ)": 2.14}, "band_edges_from_the_vacuum_eV": {"r²SCAN+rVV10": {"highest_filled": -5.28, "lowest_empty": -4.03}, "HSE06-D3(BJ)": {"highest_filled": -5.77, "lowest_empty": -3.64}}, "dipole_e_Å": 0.76}, "binding": {"doubts": ["Some of these results are doubtful; see the notes after them."], "value": {"quantity": "adsorption energy of the whole precursor, which is negative where it binds", "eV": {"r²SCAN+rVV10": -0.89, "HSE06-D3(BJ)": -0.93, "optB88-vdW": -1.13, "rev-vdW-DF2": -0.7, "r²SCAN+rVV10 in VASP": -0.9}, "agreement": "The slab's 4 methods with dispersion agree on the sign, and span 0.43 eV, or 48% of r²SCAN+rVV10's value."}, "held_by": "no bond or hydrogen bond, going by distances", "shortest_distances_Å": {"its H to the face's Ti": 2.84}, "height_of_its_Hf_above_the_undisturbed_layer's_highest_heavy_atom_Å": 0.6, "bader_charge_of_the_bound_molecule_e": 0.03, "notes_on_the_results": {"doubts": ["The whole precursor also has a lower state between the inhibitors. In r²SCAN+rVV10 it lies at -1.17 eV from the gas, and a held structure on that way in at -0.57. The rates don't wait in it, and so may be too high where it's cool."]}}, "reactions": [{"sort": "exchange of its NMe₂ with the face's O–H", "equation": "O–H* + Hf(NMe₂)₄ → O–Hf(NMe₂)₃* + HNMe₂"}, {"sort": "an attack across the C–O bond that anchors the inhibitor", "equation": "O–[C₆H₁₁]* + Hf(NMe₂)₄ → O–Hf(NMe₂)₃* + [C₆H₁₁]NMe₂", "outcome": "DFT converged a saddle, which in the learned potential leads from the whole precursor to the products. On the way in between the inhibitors, the potential found no hump that lay above both its own top of the reaction and a level 1.1 eV under the gas.", "values": [{"quantity": "energy of the saddle, from the layer and the gas apart", "eV": {"r²SCAN+rVV10": -0.41, "HSE06-D3(BJ)": -0.17, "optB88-vdW": -0.58, "rev-vdW-DF2": -0.14, "r²SCAN+rVV10 in VASP": -0.44}, "agreement": "The slab's 4 methods with dispersion agree on the sign, and span 0.44 eV, or 107% of r²SCAN+rVV10's value."}, {"quantity": "barrier, from the bound precursor to the saddle", "eV": {"r²SCAN+rVV10": 0.48, "HSE06-D3(BJ)": 0.76, "optB88-vdW": 0.55, "rev-vdW-DF2": 0.56, "r²SCAN+rVV10 in VASP": 0.46}, "agreement": "The slab's 4 methods with dispersion span 0.28 eV, or 58% of r²SCAN+rVV10's value."}, {"quantity": "reaction energy with all the products on the surface, from the layer and the gas apart", "eV": {"r²SCAN+rVV10": -2.18, "HSE06-D3(BJ)": -2.23, "optB88-vdW": -2.39, "rev-vdW-DF2": -1.9, "r²SCAN+rVV10 in VASP": -2.2}, "agreement": "The slab's 4 methods with dispersion agree on the sign, and span 0.49 eV, or 22% of r²SCAN+rVV10's value."}, {"quantity": "reaction energy with its last product in the gas, from the layer and the gas apart", "eV": {"r²SCAN+rVV10": -1.5, "HSE06-D3(BJ)": -1.52, "optB88-vdW": -1.43, "rev-vdW-DF2": -1.38, "r²SCAN+rVV10 in VASP": -1.51}, "agreement": "The slab's 4 methods with dispersion agree on the sign, and span 0.14 eV, or 9% of r²SCAN+rVV10's value."}], "states": [{"state": "the reaction's top", "energy_eV": -0.41, "lengths_Å": {"C136–N168": 2.1, "Hf166–O109": 2.27, "C136–O109": 1.39, "Hf166–N168": 2.28}, "height_of_its_Hf_above_the_undisturbed_layer's_highest_heavy_atom_Å": -0.5, "other_changes_among_the_surface's_own_bonds": "Ti67–C135 formed", "bonded_neighbours_Å": {"O109": "C136 1.39, Ti67 2.01, Hf166 2.27", "C136": "O109 1.39, C135 1.42, C137 1.52, Ti67 2.57", "Hf166": "N186 2.03, N177 2.05, N195 2.05, N168 2.28, O109 2.27", "N168": "C167 1.45, C169 1.46, Hf166 2.28"}, "bader_charges_e": {"O109": -1.23, "C136": 0.58, "Hf166": 2.47, "N168": -1.1}, "gap_eV": {"r²SCAN+rVV10": 0.82, "HSE06-D3(BJ)": 1.76}, "dipole_e_Å": 0.93}, {"state": "the products on the surface", "energy_eV": -2.18, "lengths_Å": {"C136–N168": 1.41, "Hf166–O109": 2.02, "C136–O109": 3.29, "Hf166–N168": 3.73}, "height_of_its_Hf_above_the_undisturbed_layer's_highest_heavy_atom_Å": -1.1, "bonded_neighbours_Å": {"O109": "Ti67 1.77, Hf166 2.02", "C136": "C135 1.34, C137 1.51, N168 1.41", "Hf166": "N195 2.00, N186 2.02, N177 2.04, O109 2.02", "N168": "C136 1.41, C167 1.45, C169 1.46"}, "bader_charges_e": {"O109": -1.2, "C136": 0.33, "Hf166": 2.45, "N168": -1.12}, "gap_eV": {"r²SCAN+rVV10": 0.89, "HSE06-D3(BJ)": 1.79}, "dipole_e_Å": 1.03}, {"state": "the surface without what leaves", "energy_eV": -1.5, "lengths_Å": {"Hf166–O109": 2.0}, "height_of_its_Hf_above_the_undisturbed_layer's_highest_heavy_atom_Å": -1.3, "bonded_neighbours_Å": {"O109": "Ti67 1.77, Hf166 2.00", "Hf166": "O109 2.00, N195 2.02, N186 2.02, N177 2.03"}, "bader_charges_e": {"O109": -1.2, "Hf166": 2.45}, "gap_eV": {"r²SCAN+rVV10": 1.0, "HSE06-D3(BJ)": 1.98}, "dipole_e_Å": 0.94}]}], "not_searched": ["The clean face's reaction Hf(NMe₂)₄ → Hf(NMe₂)₃* + NMe₂* wasn't searched here."], "rates": {"celsius": [150, 250, 350], "gas_pressure_Pa": 10, "log10_collisions_with_a_site_per_second": [4.1, 4.1, 4.0], "the_whole_molecule": {"vibrations": "estimated", "entropy_of_adsorption_J_per_mol_K_at_250_C_and_1_bar": -215, "desorption": {"log10_prefactor_per_second_at_250_C": 19.1, "arrhenius_activation_energy_eV_at_250_C": {"r²SCAN+rVV10": 0.77, "optB88-vdW": 1.01, "HSE06-D3(BJ)": 0.82}, "log10_rate_constant_per_second": {"r²SCAN+rVV10": [9.8, 11.6, 12.8], "rev-vdW-DF2": [12.1, "at once", "at once"], "optB88-vdW": [7.0, 9.3, 10.9], "HSE06-D3(BJ)": [9.3, 11.2, 12.5], "spread": [5.1, null, null]}}, "log10_share_of_sites_taken_if_it_did_not_react": {"r²SCAN+rVV10": [-5.7, -7.5, -8.8], "rev-vdW-DF2": [-7.9, -9.3, -10.3], "optB88-vdW": [-2.9, -5.2, -6.8], "HSE06-D3(BJ)": [-5.2, -7.1, -8.4], "spread": [5.0, 4.1, 3.5]}}, "reactions": [{"equation": "O–H* + Hf(NMe₂)₄ → O–Hf(NMe₂)₃* + HNMe₂"}, {"equation": "O–[C₆H₁₁]* + Hf(NMe₂)₄ → O–Hf(NMe₂)₃* + [C₆H₁₁]NMe₂, where the inhibitor's group is in square brackets", "vibrations": "calculated and estimated", "over_its_transition_state_from_the_bound_molecule": {"log10_prefactor_per_second_at_250_C": 9.4, "log10_rate_constant_per_second": {"r²SCAN+rVV10": [3.7, 4.8, 5.5], "rev-vdW-DF2": [2.7, 4.0, 4.9], "optB88-vdW": [2.8, 4.0, 4.9], "HSE06-D3(BJ)": [0.3, 2.1, 3.2], "spread": [3.4, 2.7, 2.3]}}, "log10_rate_per_site_per_second_if_it_were_the_only_reaction": {"r²SCAN+rVV10": [-2.0, -2.8, -3.2], "rev-vdW-DF2": [-5.2, -5.3, -5.4], "optB88-vdW": [-0.1, -1.2, -1.9], "HSE06-D3(BJ)": [-4.9, -5.1, -5.2], "spread": [5.1, 4.1, 3.5]}}]}}, "notes_on_the_results": {"doubts": ["This is one patch of 1.5 nm² of one glass, whose sites differ from each other and from other patches'. It has a hollow about 5 Å deep. In r²SCAN+rVV10 its three water molecules gain 1.35, 1.05 and 0.44 eV in turn, so the last is too weakly bound to stay even in moist air, and the second would probably desorb in a hot, dry reactor."]}, "run_times": ["annealing of the layer with the learned potential PET-MAD and D3(BJ), 2 runs (165 to 181 atoms): 851 to 1,028 s each on 16 vCPUs (AMD EPYC).", "search for the precursor's poses on the layer with the learned potential PET-MAD and D3(BJ), 2 runs (202 to 218 atoms): 1,006 to 1,205 s each on 16 vCPUs (AMD EPYC).", "search for the precursor's reaction in the layer with the learned potential PET-MAD and D3(BJ), 4 runs (202 to 218 atoms): 3,349 to 3,891 s each on 16 vCPUs (Intel Xeon).", "r²SCAN+rVV10 relaxation of a molecule in our DFT code, with the learned potential PET-MAD choosing the steps (37 atoms): 101 s on 16 vCPUs (AMD EPYC).", "r²SCAN+rVV10 single point of a molecule in our DFT code, with a search for lower electronic states (37 atoms): 54 s on 16 vCPUs (AMD EPYC).", "r²SCAN+rVV10 relaxation in our DFT code, with the learned potential PET-MAD choosing the steps, 20 runs (165 to 218 atoms): 24 to 668 s each on 16 vCPUs (AMD EPYC, Intel Xeon).", "anneals by molecular dynamics, and relaxations with a learned potential, and not DFT, 6 runs (202 to 218 atoms): 70 to 248 s each on one shared H100.", "r²SCAN+rVV10 single point in our DFT code, with a search for lower electronic states, 17 runs (165 to 218 atoms): 258 to 1,602 s each on 16 vCPUs (AMD EPYC, Intel Xeon).", "r²SCAN+rVV10 search for a saddle in our DFT code, with the learned potential PET-MAD choosing the steps, 8 runs (202 to 218 atoms): 118 to 1,194 s each on 16 vCPUs (AMD EPYC, Intel Xeon).", "r²SCAN+rVV10 relaxation of a molecule in our DFT code, with the learned potential PET-MAD choosing the steps, 3 runs (10 to 26 atoms): 20 to 188 s each on 8 vCPUs (AMD EPYC, Intel Xeon).", "r²SCAN+rVV10 single point of a molecule in our DFT code, with a search for lower electronic states, 3 runs (10 to 26 atoms): 21 to 144 s each on 8 vCPUs (AMD EPYC, Intel Xeon).", "rev-vdW-DF2 single point in our DFT code, with a search for lower electronic states, 2 runs (165 to 181 atoms): 125 to 149 s each on 16 vCPUs (AMD EPYC).", "optB88-vdW single point in our DFT code, with a search for lower electronic states, 2 runs (165 to 181 atoms): 94 to 136 s each on 16 vCPUs (AMD EPYC, Intel Xeon).", "HSE06-D3(BJ) single point in our DFT code, with a search for lower electronic states, 2 runs (165 to 181 atoms): 744 to 1,270 s each on 16 vCPUs (Intel Xeon).", "rev-vdW-DF2 single point of a molecule in our DFT code, with a search for lower electronic states (37 atoms): 31 s on 16 vCPUs (AMD EPYC).", "optB88-vdW single point of a molecule in our DFT code, with a search for lower electronic states (37 atoms): 23 s on 16 vCPUs (AMD EPYC).", "HSE06-D3(BJ) single point of a molecule in our DFT code, with a search for lower electronic states (37 atoms): 22 s on one H200.", "rev-vdW-DF2 single point of a molecule in our DFT code, with a search for lower electronic states, 3 runs (10 to 26 atoms): 14 to 144 s each on 8 vCPUs (AMD EPYC, Intel Xeon).", "optB88-vdW single point of a molecule in our DFT code, with a search for lower electronic states, 3 runs (10 to 26 atoms): 15 to 143 s each on 8 vCPUs (AMD EPYC, Intel Xeon).", "HSE06-D3(BJ) single point of a molecule in our DFT code, with a search for lower electronic states (10 atoms): 18 s on 8 vCPUs (AMD EPYC).", "HSE06-D3(BJ) single point of a molecule in our DFT code, with a search for lower electronic states, 2 runs (26 atoms): 53 to 93 s each on 16 vCPUs (Intel Xeon).", "rev-vdW-DF2 single points on 6 structures in our DFT code, with a search for lower electronic states (218 atoms): 486 s on 16 vCPUs (AMD EPYC).", "optB88-vdW single points on 6 structures in our DFT code, with a search for lower electronic states (218 atoms): 1,090 s on 16 vCPUs (Intel Xeon).", "HSE06-D3(BJ) single points on 6 structures in our DFT code, with a search for lower electronic states (218 atoms): 5,386 s on 16 vCPUs (Intel Xeon).", "r²SCAN+rVV10 force constants by finite differences in our DFT code, 17 runs (37 to 218 atoms): 261 to 5,822 s each on 16 vCPUs (AMD EPYC, Intel Xeon).", "r²SCAN+rVV10 held relaxation in our DFT code, with the learned potential PET-MAD choosing the steps (202 atoms): 424 s on 16 vCPUs (Intel Xeon).", "rev-vdW-DF2 single points on 10 structures in our DFT code, with a search for lower electronic states (202 atoms): 4,242 s on 16 vCPUs (Intel Xeon).", "optB88-vdW single points on 10 structures in our DFT code, with a search for lower electronic states (202 atoms): 1,219 s on 16 vCPUs (Intel Xeon).", "HSE06-D3(BJ) single points on 10 structures in our DFT code, with a search for lower electronic states (202 atoms): 6,880 s on 16 vCPUs (AMD EPYC)."]}